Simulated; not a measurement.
{"formula": "LiBO2", "space_group": "P2_1/c", "property": "dielectric response", "method": {"name": "r²SCAN perturbation theory, at 0 K", "program": "dft", "known_error": "In our tests against measurements, in r²SCAN, electronic permittivities of main-group and closed-shell compounds were typically 4% too high (65 crystals), and static ones under 20 were 4% off (85, mostly measured at room temperature)."}, "notes": ["The indices and the reflectance, at normal incidence, hold well below the gap and above the vibrations, and the polarisability is by Clausius and Mossotti's relation. A single permittivity is a mean over directions, and the single index and the reflectance follow from the mean electronic permittivity. The principal indices are listed lowest first, and the birefringence is their spread.", "Tensors have x along a and y in the plane of a and b, and a Born tensor is that of the atom at its site's listed position, with a row for each direction of the field. An element's sites are numbered in the structure's order.", "The listed frequencies are harmonic, at Γ and transverse, with each degenerate set given once. Stability away from Γ wasn't calculated.", "The remaining notes are on the crystal's structure and ground state.", "A real form can lie above another if it is made at high pressure or temperature. DFT can also misrank two forms, as r²SCAN puts rutile above anatase, and hcp Co above bcc.", "The gap in r²SCAN is typically 20 to 30% too narrow, by our tests."], "structure": {"cell": {"a": 5.819, "b": 4.354, "c": 6.412, "beta": 114.88}, "sites": [["Li", "4e", 0.0654, 0.2123, 0.1546], ["B", "4e", 0.3751, 0.6756, 0.2271], ["O", "4e", 0.144, 0.724, 0.6819], ["O", "4e", 0.415, 0.1441, 0.7411]], "relaxed_in": "r²SCAN", "starting_structure": "a measured one from the Crystallography Open Database"}, "values": {"static_permittivity": 5.15, "electronic_permittivity": 2.51, "ionic_permittivity": 2.64, "refractive_index": 1.58, "principal_refractive_indices": [1.499, 1.622, 1.623], "birefringence": 0.124, "reflectance_below_the_gap": 0.051, "electronic_polarisability_Å3_per_formula_unit": 2.94, "static_permittivity_tensor": [[4.74, 0, 0.28], [0, 6.49, 0], [0.28, 0, 4.21]], "electronic_permittivity_tensor": [[2.62, 0, 0.08], [0, 2.63, 0], [0.08, 0, 2.27]], "born_charges_e": [{"site": "Li", "mean": 1.05, "tensor": [[1.13, -0.03, 0.07], [0.03, 1.04, -0.03], [0.04, 0, 0.98]]}, {"site": "B", "mean": 2.16, "tensor": [[2.62, -0.27, 0.32], [0.25, 2.85, -0.06], [0.3, -0.13, 1.0]]}, {"site": "O1", "mean": -1.6, "tensor": [[-2.11, -0.3, -0.2], [-0.2, -1.45, -0.08], [-0.16, -0.08, -1.24]]}, {"site": "O2", "mean": -1.61, "tensor": [[-1.65, -0.64, -0.18], [-0.72, -2.44, -0.15], [-0.18, -0.13, -0.74]]}], "infrared_active_frequencies_cm-1": [103, 189, 241, 329, 347, 369, 394, 419, 436, 494, 520, 635, 679, 703, 721, 728, 1085, 1143, 1194, 1413, 1459], "permittivity_that_each_adds": [0.01, 0.0, 0.08, 0.01, 0.68, 0.05, 0.3, 0.12, 0.0, 0.0, 0.47, 0.06, 0.17, 0.0, 0.0, 0.08, 0.0, 0.36, 0.0, 0.23, 0.01], "other_optical_frequencies_cm-1": [117, 125, 153, 176, 240, 300, 302, 363, 413, 421, 436, 472, 476, 492, 640, 668, 724, 726, 750, 1081, 1144, 1188, 1425, 1491], "highest_polar_longitudinal_frequency_cm-1": 1604}, "ground_state": {"method": "r²SCAN", "program": "dft", "energy_above_hull_meV_per_atom": 16, "magnetic_order": "none"}, "notes_on_the_results": {"notes": ["Of the 2.64 that the ions add to the mean permittivity, 0.68 comes from the vibration at 347 cm⁻¹ (kinetic energy 72% Li and 25% O), 0.47 from that at 520 cm⁻¹ (83% Li and 14% O) and 0.36 from that at 1143 cm⁻¹ (51% B and 49% O). The polar vibrations' mean frequency, weighted by what each adds and taken over inverse squares, is 471 cm⁻¹. That leaves out those under 329 cm⁻¹, which together add only 0.09.", "The lowest optical vibration's kinetic energy is 85% O and 12% Li, and the highest one's 70% B and 30% O.", "The structure's symmetry forbids piezoelectricity.", "The remaining notes are on the crystal's structure and ground state.", "The crystal lies 16 meV per atom above another structure of this formula, a measured one (COD 9009881) in space group I-42d."]}, "run_times": {"this_property": ["r²SCAN DFPT Γ-point phonons, permittivity and Born charges with their ground state (16 atoms, 72 k-points, further k-points of its own for the field's response): 25 s on 16 vCPUs (Intel Xeon)."]}}